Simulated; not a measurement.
{"formula": "Sr2B2O5", "space_group": "Immm", "property": "effective masses", "method": {"name": "r²SCAN without spin–orbit coupling or phonons, as the bare bands' conductivity masses, averaged over each edge's carriers at 300 K", "program": "The DFT code and BoltzTraP2 26.3.1", "known_error": "In our tests against HSE06 with spin–orbit coupling, r²SCAN's mean masses were 8% off for the electrons of 12 semiconductors and 13% off for the holes of nine, which were mostly too light."}, "notes": ["A carrier's mass is the harmonic mean over directions.", "The distance to the next band is the least at one k-point, among the states within 0.1 eV of the edge.", "The remaining notes are on the crystal's structure and ground state.", "The gap in r²SCAN is typically 20 to 30% too narrow, by our tests."], "caution": "The crystal's structure or ground state is in some doubt; see the notes after the results.", "values": {"electron_mass_mₑ": 0.58, "electron_masses_by_direction_mₑ": {"along c": 0.51, "along a": 0.59, "along b": 0.67}, "electron_density_of_states_mass_mₑ": 0.58, "effective_density_of_conduction_states_at_300_K_per_cm3": 1.1e+19, "conduction_bottom_at": "Γ", "distance_to_the_next_conduction_band_eV": 1.57, "hole_mass_mₑ": 1.8, "hole_masses_by_direction_mₑ": {"along c": 1.1, "along b": 1.6, "along a": 8.8}, "hole_density_of_states_mass_mₑ": 2.4, "effective_density_of_valence_states_at_300_K_per_cm3": 9.6e+19, "valence_top_at": "Γ", "distance_to_the_next_valence_band_eV": 0.91}, "structure": {"cell": {"a": 3.771, "b": 5.58, "c": 13.446}, "sites": [["Sr", "4i", 0, 0, 0.3227], ["B", "4i", 0, 0, 0.1026], ["O", "2a", 0, 0, 0], ["O", "8l", 0, 0.2126, 0.1538]], "relaxed_in": "r²SCAN", "starting_structure": "a calculated one from the Alexandria database"}, "ground_state": {"method": "r²SCAN", "program": "dft", "energy_above_hull_meV_per_atom": 91, "magnetic_order": "none"}, "notes_on_the_results": {"notes": ["The remaining notes are on the crystal's structure and ground state.", "Another structure of this formula, a measured one (COD 1510800) in space group P2_1/c, lies 88 meV per atom below the crystal."]}, "run_times": {"this_property": ["r²SCAN single point with band energies, 3 runs (9 atoms, 64 k-points): from 9 s (bands at 90 k-points) to 19 s (bands at 174 k-points) on 4 vCPUs (Intel Xeon), summing to 39 s.", "r²SCAN single point with band energies, 2 runs (9 atoms, 64 k-points, bands at 320 k-points): 9 to 11 s each on 16 vCPUs (Intel Xeon).", "BoltzTraP2, band interpolation and Boltzmann transport (9 atoms, 2 bands, 317 irreducible k-points): 4 s on 4 vCPUs (AMD EPYC).", "Together these used 8.2 vCPU-minutes."]}}